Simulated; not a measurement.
{"formula": "Rh5In6", "space_group": "Immm", "property": "Bader charges", "method": {"name": "r²SCAN, with Bader's analysis of the density", "program": "our DFT code", "known_error": "In our tests on over 100 crystals, our DFT code's and VASP's mean charges of an element differed by 0.01 e in the median, and by about 0.3 e at most, in perchlorates, where our DFT code's match a calculation with all the electrons."}, "notes": ["Sites are numbered by element in the order of the structure's list, and are given only where an element's atoms differ by 0.05 e or more.", "A Bader charge is not an oxidation state: in a salt it's usually smaller, and in an alloy it also counts how the atoms share the space.", "Our own script averages the atoms' charges, and gives any maximum of the density on a bond between two like atoms of a non-metal or metalloid to those atoms.", "Electrons between the atoms, as in an electride, count as an atom's unless the density has a maximum there."], "structure": {"cell": {"a": 4.544, "b": 6.259, "c": 13.631}, "sites": [["Rh", "2a", 0, 0, 0], ["Rh", "4i", 0, 0, 0.3291], ["Rh", "4j", 0.5, 0, 0.1629], ["In", "4h", 0, 0.2389, 0.5], ["In", "8l", 0, 0.2558, 0.1633]], "relaxed_in": "r²SCAN", "starting_structure": "a calculated one from the Alexandria database"}, "values": {"mean_charges_e": {"Rh": -0.74, "In": 0.62}, "charges_of_unlike_sites_e": {"Rh1": -0.82, "Rh2": -0.81, "Rh3": -0.63}, "mean_basin_volumes_Å3": {"Rh": 18.7, "In": 16.7}}, "ground_state": {"method": "r²SCAN", "program": "our DFT code", "energy_above_hull_meV_per_atom": 6, "magnetic_order": "none"}, "notes_on_the_results": {"notes": ["The remaining notes are on the crystal's structure and ground state.", "The crystal lies 6 meV per atom above another structure of this formula, one from our own calculations in space group P-3m1."]}, "run_times": {"this_property": ["Our DFT code, r²SCAN single point with Bader charges (11 atoms, 480 k-points): 30 s on 4 vCPUs (AMD EPYC)."]}}